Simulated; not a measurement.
{"formula": "CeTaO4", "space_group": "P2_1/c", "property": "effective masses", "method": {"name": "r²SCAN+U without spin–orbit coupling or phonons, as the bare bands' conductivity masses, averaged over each edge's carriers at 300 K", "program": "The DFT code and BoltzTraP2 26.3.1"}, "notes": ["A carrier's mass is the harmonic mean over directions.", "The distance to the next band is the least at one k-point, among the states within 0.1 eV of the edge.", "A density-of-states mass is that of one band with both spins which would hold as many carriers.", "Spin–orbit coupling on its heavy atoms can change the masses markedly.", "The moments are held in their order, which a real crystal may have lost at 300 K. Another order, even of nearly the same energy, can halve or double a heavy mass.", "Values are capped at 50 mₑ. A heavier mass is only rough, and the interpolation's noise can make it far too light.", "These masses can depend strongly on the U, and with the same U two codes differed by a quarter in one of our tests. Real carriers in such a crystal may hop as small polarons, which are left out.", "Coordinates of k are in the reciprocal axes of the conventional cell.", "The remaining notes are on the crystal's structure and ground state.", "In our tests on UO₂, CeO₂ and CeF₃, the gap in r²SCAN+U was about 1 to 3 eV too narrow (against the measured gaps in Chen and Kaltsoyannis, J. Phys. Chem. C 126, 11426, 2022; Lukens et al., Chemical Science, 2023; and Itoh et al., Journal of Luminescence, 2009).", "r²SCAN+U can choose the wrong magnetic order, or give one to a crystal that really has none."], "caution": "Some of these results are doubtful; see the notes after them.", "values": {"electron_mass_mₑ": 1.4, "electron_masses_by_direction_mₑ": {"at 3° from c": 0.64, "along b": 2.7, "at 3° from the normal to the bc plane": 4.0}, "electron_density_of_states_mass_mₑ": 2.4, "effective_density_of_conduction_states_at_300_K_per_cm3": 9.3e+19, "conduction_bottom_at": "near k = (0.49, 0.41, 0)", "distance_to_the_next_conduction_band_of_its_spin_eV": 0.0, "distance_to_the_conduction_bottom_of_the_other_spin_eV": 0.03, "hole_mass_mₑ": "over 50", "hole_masses_by_direction_mₑ": {"at 2° from c": 38, "along b": "over 50", "at 2° from the normal to the bc plane": "over 50"}, "hole_density_of_states_mass_mₑ": 22, "effective_density_of_valence_states_at_300_K_per_cm3": 2.6e+21, "valence_top_at": "Γ", "distance_to_the_next_valence_band_of_its_spin_eV": 0.0, "distance_to_the_valence_top_of_the_other_spin_eV": 2.91}, "structure": {"cell": {"a": 7.667, "b": 5.524, "c": 7.77, "beta": 100.59}, "sites": [["Ce", "4e", 0.1531, 0.2272, 0.3974], ["Ta", "4e", 0.3344, 0.7326, 0.1915], ["O", "4e", 0.1175, 0.518, 0.1694], ["O", "4e", 0.1688, 0.5063, 0.6334], ["O", "4e", 0.3328, 0.658, 0.9456], ["O", "4e", 0.4446, 0.0851, 0.7937]], "relaxed_in": "r²SCAN+U (U = 1 eV on Ce)", "starting_structure": "a measured one from the Crystallography Open Database"}, "ground_state": {"method": "r²SCAN+U", "program": "dft", "energy_above_hull_meV_per_atom": 0, "magnetic_order": "ferromagnetic", "kind_of_order_is_decided_in_this_method": false}, "notes_on_the_results": {"notes": ["The valence band comes within 0.02 eV of its top at a point near k = (0.49, 0.41, 0) too.", "Holes, whose edge lies at Γ: 38.1 mₑ at 2° from c, 77 along b and 200 at 2° from the normal to the bc plane, with a harmonic mean of 68. Their band comes within 0.02 eV of that edge at a point near k = (0.49, 0.41, 0), where the gap counts as direct. Their density-of-states mass, that of one band with both spins which would hold as many carriers as all their valleys do, is 21.8 mₑ. At the edge's own wavevector, the next band of its spin lies 0.08 eV lower. Among the states within 0.1 eV of the edge, that vertical distance falls to zero. The other spin's edge lies about 2.91 eV lower.", "The gap of these bands, 1.16 eV, is well under HSE06's, 2.73, so their edges may be other states than the real ones, or have other shapes.", "The conduction band may be cerium's 4f, which r²SCAN misplaces.", "The remaining notes are on the crystal's structure and ground state.", "The magnetic order is undecided, since the lowest states are too close to rank with confidence."], "on_the_method": {"known_error": "We have no test on magnets or on bands as narrow as its holes', whose masses depend strongly on the functional and the U, and whose real carriers often hop as small polarons."}}, "run_times": {"this_property": ["r²SCAN+U single point with band energies, 6 runs (24 atoms, 120 k-points, spin-polarised): from 50 s (bands at 2 k-points) to 18 min (bands at 320 k-points) on 16 vCPUs (AMD EPYC), summing to 40 min.", "BoltzTraP2, band interpolation and Boltzmann transport (24 atoms, 11 bands, 560 irreducible k-points): 6 s on 4 vCPUs (AMD EPYC).", "Together these used 11 vCPU-hours."]}}